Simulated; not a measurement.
{"series": "Scattering at the faces of W (bcc), with about 8 N atoms on each nm², laid at random and annealed", "what_changes": "the face", "about": "These values are gathered from the members' own records, and the series may have further members that aren't given here. A pair of members is compared in the methods that have both. The methods disagree on it if two put it in opposite orders, each by more than any stated margin, and it's otherwise too close to tell if one is within that margin. Signs are counted likewise. A percentage is null where the mean size is within the margin. Agreement between methods doesn't show that they're right.", "quantities": [{"quantity": "drift_lost", "methods_and_checks": ["Plane-wave PAW DFT in the DFT code gave the probabilities with which the face reflects each Bloch state at the Fermi level of a half-infinite crystal into each other one. Boltzmann's equation then gave what that costs a current along the face, with the crystal's own band velocities and one mean free path for all states. Nothing is fitted. Structures were relaxed in r²SCAN (with rVV10 under a sheet), in cells about 1 nm wide, but for steps and ordered layers. A learned potential first relaxed any defects and roughness, and annealed or melted any cover that was laid at random, which may have ordered. All methods share those structures. Faces and their endings were chosen by their geometry, and not by their energies. drift_lost is 0 for a face that keeps every electron's velocity along it, and 1 for a diffuse one, and it passes 1 where electrons are turned back. One minus it is the specularity that gives a thick film the same resistivity under Fuchs' boundary condition on this crystal's own Fermi surface. That isn't the one that the free-electron formula would fit, nor the share that keeps its wavevector. The added resistivity times the thickness is for one such face on a film that is much thicker than the mean free path, and doesn't depend on that path. Both are means over the current's directions in the face, unless one is named. A point defect's cross-section is the rise in drift_lost over the flat bare face's, times the area for each defect. The atoms are frozen. Left out are roughness on scales beyond the cell, any conduction by surface states or by a covering layer itself, collisions while an electron lingers at the face, and a thin film's own quantised bands. This method missed its lab check. The main method differed from 14 measured rises in resistivity of thin single-crystal films, of 6 elemental metals, by a factor of 1.8 on average (all too low), with a guessed roughness or cover and the other face diffuse. In the one magnet it was over fourfold too low. It differed from 12 measured effects of covering or roughening a face by a factor of 2.0 on average, and on differences between one metal's covers did hardly better than predicting none. Nearly all of those measurements are from one laboratory. No compound has a firm check. Earlier calculations of scattering at faces missed too. For adsorbates in eight small cells, a cutoff of 570 eV, a thicker slab and a denser self-consistent mesh each moved drift_lost by at most 1.5%, four times the summed k-points by at most 3% (but one bare face's by 7%), and a deeper and finer relaxation by at most 6%. Cells 1.5 times as wide moved it by at most 3% for four rough faces and by +13% for an oxidised one, and raised four lone adsorbates' cross-sections by 0 to 23%. A smearing of 0.2 eV can itself change a face's reflections. Quantum wave packets, in tight-binding models fitted to DFT, were run on wide unrelaxed films 4 to 10 nm thick, with a lifetime of 15 fs. Their rise over the bulk's resistivity was the following multiple of this model's for the same finite film: 1.07 to 1.4 for rough Cu(111) and Cu(100), 1.4 to 1.6 for rough Rh(111), 1.6 to 2.4 for rough Mo(100), 0.8 to 0.9 for flat Cu(111), 1.2 to 1.3 for flat Rh(111), and 1.6 to 1.9 for flat Mo(100). On flat Cu(100) they gave a rise of 2 to 4%, where this model gives under 0.5%."], "members": [{"member": "W(110)", "r²SCAN": 0.598, "PBEsol": 0.626, "LAK": 0.589, "PBEsol+SOC": 0.63}, {"member": "W(100)", "note": "In this cell the flat bare face is reconstructed, with its outermost atoms 0.27 Å rms off the crystal's period. It may differ in another cell or when warm.", "r²SCAN": 0.821, "PBEsol": 0.815, "LAK": 0.866, "PBEsol+SOC": 0.76}], "agreement": {"margin": 0.02, "all methods": {"on_each_member's_sign": {"agree": 2, "disagree": 0}, "on_each_pair's_order": {"agree": 1, "disagree": 0}}, "PBEsol against r²SCAN": {"on_each_member's_sign": {"agree": 2, "disagree": 0}, "on_each_pair's_order": {"agree": 1, "disagree": 0}, "mean_difference": 0.011, "mean_absolute_difference_as_percent_of_the_mean_size": 2.4, "mean_absolute_difference_in_changes_between_members_as_percent_of_their_mean_size": 15.2}, "LAK against r²SCAN": {"on_each_member's_sign": {"agree": 2, "disagree": 0}, "on_each_pair's_order": {"agree": 1, "disagree": 0}, "mean_difference": 0.018, "mean_absolute_difference_as_percent_of_the_mean_size": 3.8, "mean_absolute_difference_in_changes_between_members_as_percent_of_their_mean_size": 24.2}, "PBEsol+SOC against r²SCAN": {"on_each_member's_sign": {"agree": 2, "disagree": 0}, "on_each_pair's_order": {"agree": 1, "disagree": 0}, "mean_difference": -0.0145, "mean_absolute_difference_as_percent_of_the_mean_size": 6.6, "mean_absolute_difference_in_changes_between_members_as_percent_of_their_mean_size": 41.7}}}, {"quantity": "one face's added resistivity times the film's thickness, in µΩ cm nm", "methods_and_checks": ["Plane-wave PAW DFT in the DFT code gave the probabilities with which the face reflects each Bloch state at the Fermi level of a half-infinite crystal into each other one. Boltzmann's equation then gave what that costs a current along the face, with the crystal's own band velocities and one mean free path for all states. Nothing is fitted. Structures were relaxed in r²SCAN (with rVV10 under a sheet), in cells about 1 nm wide, but for steps and ordered layers. A learned potential first relaxed any defects and roughness, and annealed or melted any cover that was laid at random, which may have ordered. All methods share those structures. Faces and their endings were chosen by their geometry, and not by their energies. drift_lost is 0 for a face that keeps every electron's velocity along it, and 1 for a diffuse one, and it passes 1 where electrons are turned back. One minus it is the specularity that gives a thick film the same resistivity under Fuchs' boundary condition on this crystal's own Fermi surface. That isn't the one that the free-electron formula would fit, nor the share that keeps its wavevector. The added resistivity times the thickness is for one such face on a film that is much thicker than the mean free path, and doesn't depend on that path. Both are means over the current's directions in the face, unless one is named. A point defect's cross-section is the rise in drift_lost over the flat bare face's, times the area for each defect. The atoms are frozen. Left out are roughness on scales beyond the cell, any conduction by surface states or by a covering layer itself, collisions while an electron lingers at the face, and a thin film's own quantised bands. This method missed its lab check. The main method differed from 14 measured rises in resistivity of thin single-crystal films, of 6 elemental metals, by a factor of 1.8 on average (all too low), with a guessed roughness or cover and the other face diffuse. In the one magnet it was over fourfold too low. It differed from 12 measured effects of covering or roughening a face by a factor of 2.0 on average, and on differences between one metal's covers did hardly better than predicting none. Nearly all of those measurements are from one laboratory. No compound has a firm check. Earlier calculations of scattering at faces missed too. For adsorbates in eight small cells, a cutoff of 570 eV, a thicker slab and a denser self-consistent mesh each moved drift_lost by at most 1.5%, four times the summed k-points by at most 3% (but one bare face's by 7%), and a deeper and finer relaxation by at most 6%. Cells 1.5 times as wide moved it by at most 3% for four rough faces and by +13% for an oxidised one, and raised four lone adsorbates' cross-sections by 0 to 23%. A smearing of 0.2 eV can itself change a face's reflections. Quantum wave packets, in tight-binding models fitted to DFT, were run on wide unrelaxed films 4 to 10 nm thick, with a lifetime of 15 fs. Their rise over the bulk's resistivity was the following multiple of this model's for the same finite film: 1.07 to 1.4 for rough Cu(111) and Cu(100), 1.4 to 1.6 for rough Rh(111), 1.6 to 2.4 for rough Mo(100), 0.8 to 0.9 for flat Cu(111), 1.2 to 1.3 for flat Rh(111), and 1.6 to 1.9 for flat Mo(100). On flat Cu(100) they gave a rise of 2 to 4%, where this model gives under 0.5%."], "members": [{"member": "W(110)", "r²SCAN": 8.69, "PBEsol": 8.4, "LAK": 9.61, "PBEsol+SOC": 9.92}, {"member": "W(100)", "note": "In this cell the flat bare face is reconstructed, with its outermost atoms 0.27 Å rms off the crystal's period. It may differ in another cell or when warm.", "r²SCAN": 15.98, "PBEsol": 14.11, "LAK": 19.86, "PBEsol+SOC": 15.36}], "agreement": {"margin": 0.3, "all methods": {"on_each_member's_sign": {"agree": 2, "disagree": 0}, "on_each_pair's_order": {"agree": 1, "disagree": 0}}, "PBEsol against r²SCAN": {"on_each_member's_sign": {"agree": 2, "disagree": 0}, "on_each_pair's_order": {"agree": 1, "disagree": 0}, "mean_difference": -1.08, "mean_absolute_difference_as_percent_of_the_mean_size": 8.8, "mean_absolute_difference_in_changes_between_members_as_percent_of_their_mean_size": 21.7}, "LAK against r²SCAN": {"on_each_member's_sign": {"agree": 2, "disagree": 0}, "on_each_pair's_order": {"agree": 1, "disagree": 0}, "mean_difference": 2.4, "mean_absolute_difference_as_percent_of_the_mean_size": 19.5, "mean_absolute_difference_in_changes_between_members_as_percent_of_their_mean_size": 40.6}, "PBEsol+SOC against r²SCAN": {"on_each_member's_sign": {"agree": 2, "disagree": 0}, "on_each_pair's_order": {"agree": 1, "disagree": 0}, "mean_difference": 0.305, "mean_absolute_difference_as_percent_of_the_mean_size": 7.5, "mean_absolute_difference_in_changes_between_members_as_percent_of_their_mean_size": 25.4}}}]}